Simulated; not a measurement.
{"formula": "TlHgSbTe3", "space_group": "Cmc2_1", "property": "electric field gradients and quadrupole couplings", "method": {"name": "r²SCAN+rVV10", "program": "dft", "known_error": "These runs use's own PAW data, which differ from the ground state's."}, "notes": ["The gradients are for atoms at rest. Vzz is the tensor's principal value of largest size. A coupling is the size of eQVzz/h, for the isotope's tabulated quadrupole moment Q (Stone, IAEA, INDC(NDS)-0833, 2021). A site's number counts its element's sites in the structure's order.", "Spin–orbit coupling is left out, which can move the gradients at and beside Tl, Hg, Sb and Te. In our tests it moved some heavy elements' by next to nothing, and Bi's in Bi₂Se₃ by over half.", "We haven't compared a gradient at Tl and Hg with measurement, so the known error doesn't cover it.", "The remaining notes are on the crystal's structure and ground state.", "The ground state's two gaps alone don't show whether spin–orbit coupling has inverted the bands.", "Without spin–orbit coupling, a narrow gap in r²SCAN+rVV10 of a compound of Sb, Te, Hg or Tl can be too wide as well as too narrow.", "With spin–orbit coupling a gap in r²SCAN+rVV10 is usually too narrow, unless the bands are inverted, so it needn't be nearer the real one than the gap without."], "caution": "Some of these results are doubtful; see the notes after them.", "structure": {"cell": {"a": 4.493, "b": 14.68, "c": 11.668}, "sites": [["Tl", "4a", 0, 0.2415, 0], ["Hg", "4a", 0, 0.4532, 0.4807], ["Sb", "4a", 0, 0.0119, 0.7261], ["Te", "4a", 0, 0.0786, 0.4895], ["Te", "4a", 0, 0.351, 0.2788], ["Te", "4a", 0, 0.3644, 0.694]], "relaxed_in": "r²SCAN+rVV10", "starting_structure": "a calculated one, made by putting other elements into a structure from the Materials Project or the Crystallography Open Database and relaxing it with the learned potential PET-OMat"}, "values": {"sites": {"Tl": {"Vzz_1e21_V_per_m2": 3.21, "asymmetry": 0.04}, "Hg": {"Vzz_1e21_V_per_m2": -11.2, "asymmetry": 0.86, "Vzz_axis": "at 28° to its shortest bond (to Te)", "isotope": "201Hg", "quadrupole_coupling_size_MHz": 104, "highest_NQR_line_MHz": 58.3}, "Sb": {"Vzz_1e21_V_per_m2": -2.16, "asymmetry": 0.98, "isotope": "121Sb", "quadrupole_coupling_size_MHz": 28.4, "highest_NQR_line_MHz": 7.53}, "Te1": {"Vzz_1e21_V_per_m2": 21.4, "asymmetry": 0.03}, "Te2": {"Vzz_1e21_V_per_m2": -12.5, "asymmetry": 0.81}, "Te3": {"Vzz_1e21_V_per_m2": 12.3, "asymmetry": 0.73}}}, "ground_state": {"method": "r²SCAN+rVV10", "program": "dft", "energy_above_hull_meV_per_atom": 19, "magnetic_order": "none"}, "notes_on_the_results": {"notes": ["Where the asymmetry is near 1, Vzz's sign and axis say little."]}, "run_times": {"this_property": ["r²SCAN+rVV10 single point with electric field gradients (12 atoms, 120 k-points): 84 s on 4 vCPUs (Intel Xeon)."]}}